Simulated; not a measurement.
{"subject": "A step of wet etching: the Si–N bond of Si(NH₂)₂(OH)–NHSiH₃, attacked in water by HF with H₃O⁺, with 3 further water molecules", "context": "The cluster is a free molecule that stands for one site of silicon nitride, with no lattice to hold it. The etchant is met in acidified HF. Clusters and etchants are crossed systematically, so this needn't be a workable etch, and one step's rate isn't a film's etch rate.", "cluster_smiles": "N[Si:1](N)(O)[NH:2][SiH3]", "etchant_smiles": "[FH:3].[OH3+]", "numbered_atoms": "1 is the centre, 2 leaves it, and 3 or an atom like it attacks. Protons on N, O, S and halogens are free to move, so the names are of the starting forms.", "total_charge": 1, "method": {"search": "A learned potential (OrbMol-v2), with a correction for the solvent that we fitted to DFT, searched at random for the complexes, intermediates and saddles, with protons passing directly or by way of the other molecules. It kept only paths on which the named etchant breaks the named bond, though a water may bind the centre too, and which leave the cluster's other bonds whole. So an attack by another of the molecules, on another bond or on a capping group may be faster. Most of that search ran on a quicker network that we taught to copy the potential, which then refined the lowest. All structures are closed shells, so no path by way of radicals, or of the solid's own electrons and holes, was searched.", "structures_and_vibrations": "B3LYP-D4 in PySCF, in a C-PCM continuum of water with SMD's radii (but at least 2 Å for metals), then converged the lowest candidates, followed each saddle downhill to both its ends by relaxations in short steps, and gave the vibrations, by differences of its forces. Its basis is def2-SVP on H to F, and def2-TZVP on heavier atoms without the main groups' f functions, with diffuse functions on N, chalcogens and halogens. Every structure, vibration and energy here is from DFT or beyond. ", "energies": "Final energies are single points by PySCF, in the def2-TZVPD basis with density fitting, in SMD's continuum of water at 25 °C, with SMD18's radii for Br and I and at least 2 Å for each metal. Elements past Kr have def2's scalar-relativistic core potentials, and there is no other relativity, no spin–orbit coupling and no counterpoise correction. The second continuum is C-PCM, with 1.2 times the van der Waals radii (1.32 Å for H, and at least 2.4 Å for metals) and no surface tensions. The values in a vacuum are on the same structures. There most ions with two or more negative charges don't bind their last electrons, which only the basis holds in. CCSD(T) is a composite estimate of its basis limit in a vacuum, with ωB97M-V's solvation energy added: Hartree–Fock in quadruple zeta, MP2's correlation extrapolated from triple and quadruple zeta (both by PySCF), and Psi4's DLPNO-CCSD(T) less its local MP2 in triple zeta, with its normal cut-offs, but for a tight one on pairs and looser ones on triples. The bases are jun-cc-pV(n+d)Z for H, B to F and Al to Cl, cc-pwCVnZ for the d block, and aug-cc-pwCVnZ less its highest diffuse shell for the heavier p block, with core potentials from Cu on. The d block's outer cores and the heavier p block's d shells are correlated, and other cores are frozen. On 14 small reactions of ours, the local approximation was 0.014 eV (0.6% of their mean size) from canonical CCSD(T) on average, and at most 0.04 eV (3%), and bound every complex a little too weakly.", "charges_and_bond_orders": "Charges, Wiberg's bond orders (both in intrinsic atomic orbitals) and frontier levels are ωB97M-V's in SMD. Atoms are numbered by their lines in that point's own structure, and angles are in degrees.", "free_energies": "A free energy adds to each method's energy the zero-point and thermal terms of a rigid rotor and harmonic oscillator, with Grimme's free-rotor entropy for soft modes, at 1 mol/L. Each state is the lowest arrangement that was found for it, with no symmetry number or entropy of conformers, so values are for one bond. Changes of conformer and of hydrogen bonds, the moves of protons away from an intermediate's centre or within the reactants' and products' complexes, and a metal's uptake of water are all taken to be fast.", "barriers_and_rates": "The barrier is the largest rise in free energy along the path, from the separate reactants, their complex, or any intermediate that is reached before that rise's top. B3LYP-D4, with estimated thermal terms, judges which minima off the path are so reached. But where such a minimum seemed deep enough to raise the barrier, and its way in lay within about 30 kJ/mol of that top, ωB97M-V at 25 °C settles it for all methods. Every method's barrier is along the path that is lowest by ωB97M-V, which needn't be its own lowest. Rates are Eyring's, with no tunnelling or recrossing. The continuum is that of pure water at 25 °C at every temperature, which is a rough stand-in for a hot or concentrated bath, and its own entropy is counted in the energy. Bringing molecules together costs a gas's entropy here, so a barrier from the separate reactants probably grows too fast with temperature, by roughly 15 kJ/mol in 100 K, and these rates give no reliable activation energy."}, "known_errors": "These calculations missed their check against measurements, in every method. On 31 measured rates of molecules in water, ωB97M-V's barriers are 13 kJ/mol (17%) off on average, which is over a hundredfold in rate. It orders 49 of 53 clearly different pairs of molecules' rates rightly, but its differences are about as far off as the measured ones are large. Against 19 etch rates of Si, Ge and their compounds, each taken as one site's barrier, it's 27 kJ/mol (30%) off, and orders only 16 of 21 clear pairs rightly, so it doesn't predict selectivities. Its 22 activation energies are 30 kJ/mol (51%) too low on average. No molecule tested an oxidation, fluoride's attack on Si, or any bond of Si or Ge but Si–O, and nothing tested HfO₂, ZrO₂, a low-k film or any III–V compound but AlN. For Si–N bonds, ωB97M-V's barriers are 38 kJ/mol (40%) too low on average against six etch rates of silicon nitride, and they wrongly make it faster than silica in dilute HF. In our own tests, three new searches in place of the one, with an earlier and less thorough way of following them up, moved 102 barriers by 4 kJ/mol (6%) on average, 13 of them by over 10, and by at most 26. Converging and vibrating the structures again in a triple-zeta basis on every atom moved 21 smaller cases' barriers by 1.2 kJ/mol (1.4%) on average, and by at most 4. The forces leave out the grid's response. Adding it, on a finer grid, moved 34 structures' free energies by 0.3 kJ/mol on average (0.4% of a typical barrier), and by at most 3.", "separate_reactants": {"about": "The zero of every level is the cluster alone at 1 mol/L, and the etchant together with its waters at 1 mol/L, each in the continuum. That leaves out the coming together of HF and H₃O⁺ from a dilute bath, whose free energy is +21 kJ/mol by ωB97M-V at 1 mol/L, from three waters round each.", "cluster": {"centre": "Si2", "centre's_charge": 1.8, "centre's_neighbours": [{"atoms": "Si2–N5", "group": "NH(Si), which leaves", "length_ang": 1.723, "bond_order": 0.75, "charge": -1.21, "hydrogen_bonds_accepted": 0}, {"atoms": "Si2–N1", "group": "NH₂", "length_ang": 1.705, "bond_order": 0.84, "charge": -1.05, "hydrogen_bonds_accepted": 0, "angle_from_the_leaving_atom": 107}, {"atoms": "Si2–N3", "group": "NH₂", "length_ang": 1.713, "bond_order": 0.81, "charge": -1.06, "hydrogen_bonds_accepted": 0, "angle_from_the_leaving_atom": 121}, {"atoms": "Si2–O4", "group": "OH", "length_ang": 1.667, "bond_order": 0.7, "charge": -0.92, "hydrogen_bonds_accepted": 0, "angle_from_the_leaving_atom": 100}], "highest_filled_eV": -9.376, "lowest_empty_eV": 0.776}, "etchant_with_its_waters": {"molecules": "HF + H₃O⁺ + 3 H₂O", "highest_filled_eV": -12.274, "imaginary_modes_counted_as_real_per_cm": ["30i"]}}, "mechanism": "associative: the centre takes a new group, and the bond breaks afterwards", "lowest_path_found": [{"point": "the reactants' complex", "molecules": "Si₂H₁₁N₃O²⁺ + F⁻ + 4 H₂O", "free_energy_at_25_C_kJ_per_mol": {"ωB97M-V": -23.1, "PBE0-D3(BJ)": -31.6, "r²SCAN-D4": -29.7, "LC-ωPBE-D3(BJ)": -25.7, "CCSD(T)": -20.6, "ωB97M-V in C-PCM": -30.9}, "energy_without_thermal_terms_by_ωB97M-V_kJ_per_mol": -102.0, "centre": "Si2", "centre's_charge": 1.87, "centre's_neighbours": [{"atoms": "Si2–N5", "group": "NH(Si), which leaves", "length_ang": 1.678, "bond_order": 0.89, "charge": -1.19, "hydrogen_bonds_accepted": 0}, {"atoms": "Si2–N1", "group": "NH₃", "length_ang": 1.819, "bond_order": 0.58, "charge": -0.82, "hydrogen_bonds_accepted": 0, "angle_from_the_leaving_atom": 111}, {"atoms": "Si2–N3", "group": "NH₃", "length_ang": 1.817, "bond_order": 0.58, "charge": -0.82, "hydrogen_bonds_accepted": 0, "angle_from_the_leaving_atom": 111}, {"atoms": "Si2–O4", "group": "OH", "length_ang": 1.588, "bond_order": 0.93, "charge": -0.93, "hydrogen_bonds_accepted": 0, "angle_from_the_leaving_atom": 115}]}, {"point": "saddle 1", "what": "Between the two ends of its descents, Si2–F7 forms and H28 moves from F7 to O10.", "unstable_mode_per_cm": "68i", "that_mode_mostly_changes": ["Si2–F7"], "free_energy_at_25_C_kJ_per_mol": {"ωB97M-V": -14.6, "PBE0-D3(BJ)": -11.1, "r²SCAN-D4": -14.8, "LC-ωPBE-D3(BJ)": -11.7, "CCSD(T)": -12.4, "ωB97M-V in C-PCM": -20.6}, "energy_without_thermal_terms_by_ωB97M-V_kJ_per_mol": -83.2, "centre": "Si2", "centre's_charge": 1.82, "centre's_neighbours": [{"atoms": "Si2–N5", "group": "NH(Si), which leaves", "length_ang": 1.7, "bond_order": 0.83, "charge": -1.19, "hydrogen_bonds_accepted": 0}, {"atoms": "Si2–N1", "group": "NH₂", "length_ang": 1.712, "bond_order": 0.81, "charge": -1.02, "hydrogen_bonds_accepted": 1, "angle_from_the_leaving_atom": 122}, {"atoms": "Si2–N3", "group": "NH₃", "length_ang": 1.867, "bond_order": 0.53, "charge": -0.78, "hydrogen_bonds_accepted": 0, "angle_from_the_leaving_atom": 101}, {"atoms": "Si2–O4", "group": "OH", "length_ang": 1.623, "bond_order": 0.8, "charge": -0.91, "hydrogen_bonds_accepted": 0, "angle_from_the_leaving_atom": 117}, {"atoms": "Si2–F7", "group": "FH", "length_ang": 2.608, "bond_order": 0.08, "charge": -0.58, "hydrogen_bonds_accepted": 0, "angle_from_the_leaving_atom": 80}], "other_changing_bonds": [{"atoms": "F7–H28", "length_ang": 1.092, "bond_order": 0.46}, {"atoms": "O10–H28", "length_ang": 1.266, "bond_order": 0.37}]}, {"point": "intermediate 1", "what": "an adduct", "molecules": "Si₂H₁₀N₃OF + H₃O⁺ + 3 H₂O", "free_energy_at_25_C_kJ_per_mol": {"ωB97M-V": -53.3, "PBE0-D3(BJ)": -52.3, "r²SCAN-D4": -59.8, "LC-ωPBE-D3(BJ)": -50.4, "CCSD(T)": -54.4, "ωB97M-V in C-PCM": -53.7}, "energy_without_thermal_terms_by_ωB97M-V_kJ_per_mol": -143.9, "centre": "Si2", "centre's_charge": 1.8, "centre's_neighbours": [{"atoms": "Si2–N5", "group": "NH(Si), which leaves", "length_ang": 1.725, "bond_order": 0.78, "charge": -1.18, "hydrogen_bonds_accepted": 0}, {"atoms": "Si2–N1", "group": "NH₂", "length_ang": 1.748, "bond_order": 0.74, "charge": -1.01, "hydrogen_bonds_accepted": 1, "angle_from_the_leaving_atom": 124}, {"atoms": "Si2–N3", "group": "NH₃", "length_ang": 1.97, "bond_order": 0.44, "charge": -0.77, "hydrogen_bonds_accepted": 0, "angle_from_the_leaving_atom": 92}, {"atoms": "Si2–O4", "group": "OH", "length_ang": 1.688, "bond_order": 0.68, "charge": -0.88, "hydrogen_bonds_accepted": 1, "angle_from_the_leaving_atom": 119}, {"atoms": "Si2–F7", "group": "F", "length_ang": 1.758, "bond_order": 0.44, "charge": -0.6, "hydrogen_bonds_accepted": 1, "angle_from_the_leaving_atom": 91}]}, {"point": "saddle 2", "what": "Between the two ends of its descents, H22 moves from O8 to N1 and H24 moves from O10 to O8.", "unstable_mode_per_cm": "408i", "that_mode_mostly_changes": ["O8–H24", "O10–H24"], "free_energy_at_25_C_kJ_per_mol": {"ωB97M-V": -57.7, "PBE0-D3(BJ)": -57.8, "r²SCAN-D4": -66.1, "LC-ωPBE-D3(BJ)": -55.5, "CCSD(T)": -58.0, "ωB97M-V in C-PCM": -58.9}, "energy_without_thermal_terms_by_ωB97M-V_kJ_per_mol": -142.9, "note": "By ωB97M-V, with the thermal terms, it lies under a neighbouring minimum, and so is no barrier from that side.", "centre": "Si2", "centre's_charge": 1.81, "centre's_neighbours": [{"atoms": "Si2–N5", "group": "NH(Si), which leaves", "length_ang": 1.724, "bond_order": 0.78, "charge": -1.18, "hydrogen_bonds_accepted": 0}, {"atoms": "Si2–N1", "group": "NH₂", "length_ang": 1.753, "bond_order": 0.73, "charge": -1.0, "hydrogen_bonds_accepted": 1, "angle_from_the_leaving_atom": 123}, {"atoms": "Si2–N3", "group": "NH₃", "length_ang": 1.974, "bond_order": 0.43, "charge": -0.77, "hydrogen_bonds_accepted": 0, "angle_from_the_leaving_atom": 92}, {"atoms": "Si2–O4", "group": "OH", "length_ang": 1.688, "bond_order": 0.68, "charge": -0.88, "hydrogen_bonds_accepted": 1, "angle_from_the_leaving_atom": 120}, {"atoms": "Si2–F7", "group": "F", "length_ang": 1.75, "bond_order": 0.45, "charge": -0.61, "hydrogen_bonds_accepted": 1, "angle_from_the_leaving_atom": 91}], "other_changing_bonds": [{"atoms": "O8–H24", "length_ang": 1.284, "bond_order": 0.36}, {"atoms": "O10–H24", "length_ang": 1.153, "bond_order": 0.48}]}, {"point": "intermediate 2", "what": "an adduct", "molecules": "Si₂H₁₁N₃OF⁺ + 4 H₂O", "free_energy_at_25_C_kJ_per_mol": {"ωB97M-V": -110.6, "PBE0-D3(BJ)": -106.3, "r²SCAN-D4": -108.9, "LC-ωPBE-D3(BJ)": -109.4, "CCSD(T)": -117.6, "ωB97M-V in C-PCM": -116.0}, "energy_without_thermal_terms_by_ωB97M-V_kJ_per_mol": -198.5, "centre": "Si2", "centre's_charge": 1.84, "centre's_neighbours": [{"atoms": "Si2–N5", "group": "NH(Si), which leaves", "length_ang": 1.718, "bond_order": 0.8, "charge": -1.19, "hydrogen_bonds_accepted": 0}, {"atoms": "Si2–N1", "group": "NH₃", "length_ang": 1.933, "bond_order": 0.48, "charge": -0.77, "hydrogen_bonds_accepted": 0, "angle_from_the_leaving_atom": 94}, {"atoms": "Si2–N3", "group": "NH₃", "length_ang": 1.956, "bond_order": 0.46, "charge": -0.76, "hydrogen_bonds_accepted": 0, "angle_from_the_leaving_atom": 92}, {"atoms": "Si2–O4", "group": "OH", "length_ang": 1.652, "bond_order": 0.73, "charge": -0.9, "hydrogen_bonds_accepted": 1, "angle_from_the_leaving_atom": 124}, {"atoms": "Si2–F7", "group": "F", "length_ang": 1.644, "bond_order": 0.58, "charge": -0.6, "hydrogen_bonds_accepted": 0, "angle_from_the_leaving_atom": 119}]}, {"point": "saddle 3", "what": "Between the two ends of its descents, Si2–O9 forms.", "unstable_mode_per_cm": "42i", "that_mode_mostly_changes": ["Si2–O9"], "free_energy_at_25_C_kJ_per_mol": {"ωB97M-V": -85.2, "PBE0-D3(BJ)": -72.2, "r²SCAN-D4": -77.1, "LC-ωPBE-D3(BJ)": -79.2, "CCSD(T)": -90.4, "ωB97M-V in C-PCM": -93.4}, "energy_without_thermal_terms_by_ωB97M-V_kJ_per_mol": -162.8, "centre": "Si2", "centre's_charge": 1.84, "centre's_neighbours": [{"atoms": "Si2–N5", "group": "NH(Si), which leaves", "length_ang": 1.72, "bond_order": 0.74, "charge": -1.21, "hydrogen_bonds_accepted": 0}, {"atoms": "Si2–N1", "group": "NH₃", "length_ang": 1.92, "bond_order": 0.49, "charge": -0.75, "hydrogen_bonds_accepted": 0, "angle_from_the_leaving_atom": 102}, {"atoms": "Si2–N3", "group": "NH₃", "length_ang": 1.922, "bond_order": 0.49, "charge": -0.76, "hydrogen_bonds_accepted": 0, "angle_from_the_leaving_atom": 102}, {"atoms": "Si2–O4", "group": "OH", "length_ang": 1.671, "bond_order": 0.71, "charge": -0.93, "hydrogen_bonds_accepted": 0, "angle_from_the_leaving_atom": 105}, {"atoms": "Si2–F7", "group": "F", "length_ang": 1.683, "bond_order": 0.53, "charge": -0.6, "hydrogen_bonds_accepted": 1, "angle_from_the_leaving_atom": 101}, {"atoms": "Si2–O9", "group": "OH₂", "length_ang": 2.796, "bond_order": 0.08, "charge": -0.79, "hydrogen_bonds_accepted": 0, "angle_from_the_leaving_atom": 174}]}, {"point": "intermediate 3", "what": "an adduct", "molecules": "Si₂H₁₃N₃O₂F⁺ + 3 H₂O", "free_energy_at_25_C_kJ_per_mol": {"ωB97M-V": -98.1, "PBE0-D3(BJ)": -88.8, "r²SCAN-D4": -95.9, "LC-ωPBE-D3(BJ)": -98.9, "CCSD(T)": -100.2, "ωB97M-V in C-PCM": -100.6}, "energy_without_thermal_terms_by_ωB97M-V_kJ_per_mol": -185.5, "centre": "Si2", "centre's_charge": 1.81, "centre's_neighbours": [{"atoms": "Si2–N5", "group": "NH(Si), which leaves", "length_ang": 1.798, "bond_order": 0.64, "charge": -1.17, "hydrogen_bonds_accepted": 1}, {"atoms": "Si2–N1", "group": "NH₃", "length_ang": 1.96, "bond_order": 0.45, "charge": -0.75, "hydrogen_bonds_accepted": 0, "angle_from_the_leaving_atom": 93}, {"atoms": "Si2–N3", "group": "NH₃", "length_ang": 1.957, "bond_order": 0.45, "charge": -0.75, "hydrogen_bonds_accepted": 0, "angle_from_the_leaving_atom": 93}, {"atoms": "Si2–O4", "group": "OH₂", "length_ang": 1.878, "bond_order": 0.43, "charge": -0.71, "hydrogen_bonds_accepted": 0, "angle_from_the_leaving_atom": 89}, {"atoms": "Si2–F7", "group": "F", "length_ang": 1.709, "bond_order": 0.5, "charge": -0.64, "hydrogen_bonds_accepted": 0, "angle_from_the_leaving_atom": 174}, {"atoms": "Si2–O9", "group": "OH", "length_ang": 1.712, "bond_order": 0.62, "charge": -0.93, "hydrogen_bonds_accepted": 0, "angle_from_the_leaving_atom": 93}]}, {"point": "saddle 4", "what": "Between the two ends of its descents, H22 moves from O11 to O10, H24 moves from O10 to N5 and H30 moves from O4 to O11.", "unstable_mode_per_cm": "445i", "that_mode_mostly_changes": ["O10–H22", "O11–H22"], "free_energy_at_25_C_kJ_per_mol": {"ωB97M-V": -77.1, "PBE0-D3(BJ)": -74.9, "r²SCAN-D4": -85.0, "LC-ωPBE-D3(BJ)": -81.6, "CCSD(T)": -75.0, "ωB97M-V in C-PCM": -75.5}, "energy_without_thermal_terms_by_ωB97M-V_kJ_per_mol": -159.6, "centre": "Si2", "centre's_charge": 1.8, "centre's_neighbours": [{"atoms": "Si2–N5", "group": "NH(Si), which leaves", "length_ang": 1.818, "bond_order": 0.61, "charge": -1.16, "hydrogen_bonds_accepted": 1}, {"atoms": "Si2–N1", "group": "NH₃", "length_ang": 1.976, "bond_order": 0.43, "charge": -0.75, "hydrogen_bonds_accepted": 0, "angle_from_the_leaving_atom": 92}, {"atoms": "Si2–N3", "group": "NH₃", "length_ang": 1.97, "bond_order": 0.43, "charge": -0.74, "hydrogen_bonds_accepted": 0, "angle_from_the_leaving_atom": 93}, {"atoms": "Si2–O4", "group": "OH", "length_ang": 1.783, "bond_order": 0.54, "charge": -0.86, "hydrogen_bonds_accepted": 1, "angle_from_the_leaving_atom": 90}, {"atoms": "Si2–F7", "group": "F", "length_ang": 1.732, "bond_order": 0.48, "charge": -0.65, "hydrogen_bonds_accepted": 0, "angle_from_the_leaving_atom": 178}, {"atoms": "Si2–O9", "group": "OH", "length_ang": 1.731, "bond_order": 0.6, "charge": -0.94, "hydrogen_bonds_accepted": 0, "angle_from_the_leaving_atom": 91}], "other_changing_bonds": [{"atoms": "O4–H30", "length_ang": 1.459, "bond_order": 0.23}, {"atoms": "O10–H22", "length_ang": 1.278, "bond_order": 0.36}, {"atoms": "O11–H22", "length_ang": 1.15, "bond_order": 0.48}, {"atoms": "O11–H30", "length_ang": 1.052, "bond_order": 0.61}]}, {"point": "intermediate 4", "what": "an adduct", "molecules": "Si₂H₁₃N₃O₂F⁺ + 3 H₂O", "free_energy_at_25_C_kJ_per_mol": {"ωB97M-V": -136.3, "PBE0-D3(BJ)": -126.3, "r²SCAN-D4": -132.2, "LC-ωPBE-D3(BJ)": -137.4, "CCSD(T)": -139.5, "ωB97M-V in C-PCM": -146.7}, "energy_without_thermal_terms_by_ωB97M-V_kJ_per_mol": -228.8, "centre": "Si2", "centre's_charge": 1.82, "centre's_neighbours": [{"atoms": "Si2–N5", "group": "NH₂(Si), which leaves", "length_ang": 1.956, "bond_order": 0.46, "charge": -0.93, "hydrogen_bonds_accepted": 0}, {"atoms": "Si2–N1", "group": "NH₃", "length_ang": 1.962, "bond_order": 0.45, "charge": -0.76, "hydrogen_bonds_accepted": 0, "angle_from_the_leaving_atom": 173}, {"atoms": "Si2–N3", "group": "NH₃", "length_ang": 1.954, "bond_order": 0.47, "charge": -0.76, "hydrogen_bonds_accepted": 0, "angle_from_the_leaving_atom": 89}, {"atoms": "Si2–O4", "group": "OH", "length_ang": 1.728, "bond_order": 0.6, "charge": -0.88, "hydrogen_bonds_accepted": 1, "angle_from_the_leaving_atom": 92}, {"atoms": "Si2–F7", "group": "F", "length_ang": 1.704, "bond_order": 0.5, "charge": -0.64, "hydrogen_bonds_accepted": 0, "angle_from_the_leaving_atom": 88}, {"atoms": "Si2–O9", "group": "OH", "length_ang": 1.717, "bond_order": 0.61, "charge": -0.91, "hydrogen_bonds_accepted": 1, "angle_from_the_leaving_atom": 93}], "imaginary_modes_counted_as_real_per_cm": ["3i"]}, {"point": "saddle 5", "what": "Between the two ends of its descents, Si2–N5 breaks.", "unstable_mode_per_cm": "46i", "that_mode_mostly_changes": ["Si2–N5"], "free_energy_at_25_C_kJ_per_mol": {"ωB97M-V": -112.5, "PBE0-D3(BJ)": -99.9, "r²SCAN-D4": -107.8, "LC-ωPBE-D3(BJ)": -106.6, "CCSD(T)": -115.8, "ωB97M-V in C-PCM": -120.8}, "energy_without_thermal_terms_by_ωB97M-V_kJ_per_mol": -194.9, "centre": "Si2", "centre's_charge": 1.89, "centre's_neighbours": [{"atoms": "Si2–N5", "group": "NH₂(Si), which leaves", "length_ang": 2.977, "bond_order": 0.07, "charge": -1.02, "hydrogen_bonds_accepted": 0}, {"atoms": "Si2–N1", "group": "NH₃", "length_ang": 1.911, "bond_order": 0.49, "charge": -0.76, "hydrogen_bonds_accepted": 0, "angle_from_the_leaving_atom": 86}, {"atoms": "Si2–N3", "group": "NH₃", "length_ang": 1.93, "bond_order": 0.48, "charge": -0.76, "hydrogen_bonds_accepted": 0, "angle_from_the_leaving_atom": 79}, {"atoms": "Si2–O4", "group": "OH", "length_ang": 1.66, "bond_order": 0.7, "charge": -0.93, "hydrogen_bonds_accepted": 0, "angle_from_the_leaving_atom": 171}, {"atoms": "Si2–F7", "group": "F", "length_ang": 1.651, "bond_order": 0.56, "charge": -0.61, "hydrogen_bonds_accepted": 0, "angle_from_the_leaving_atom": 71}, {"atoms": "Si2–O9", "group": "OH", "length_ang": 1.664, "bond_order": 0.71, "charge": -0.89, "hydrogen_bonds_accepted": 1, "angle_from_the_leaving_atom": 78}]}, {"point": "the products' complex", "molecules": "SiH₈N₂O₂F⁺ + SiH₅N + 3 H₂O", "free_energy_at_25_C_kJ_per_mol": {"ωB97M-V": -146.1, "PBE0-D3(BJ)": -139.4, "r²SCAN-D4": -146.9, "LC-ωPBE-D3(BJ)": -141.6, "CCSD(T)": -154.0, "ωB97M-V in C-PCM": -155.1}, "energy_without_thermal_terms_by_ωB97M-V_kJ_per_mol": -226.5, "centre": "Si2", "centre's_charge": 1.91, "centre's_neighbours": [{"atoms": "Si2–N5", "group": "NH₂(Si), which leaves", "length_ang": 4.829, "bond_order": 0, "charge": -1.0, "hydrogen_bonds_accepted": 1}, {"atoms": "Si2–N1", "group": "NH₃", "length_ang": 1.94, "bond_order": 0.47, "charge": -0.76, "hydrogen_bonds_accepted": 0}, {"atoms": "Si2–N3", "group": "NH₃", "length_ang": 1.932, "bond_order": 0.46, "charge": -0.76, "hydrogen_bonds_accepted": 0}, {"atoms": "Si2–O4", "group": "OH", "length_ang": 1.644, "bond_order": 0.75, "charge": -0.94, "hydrogen_bonds_accepted": 0}, {"atoms": "Si2–F7", "group": "F", "length_ang": 1.642, "bond_order": 0.57, "charge": -0.61, "hydrogen_bonds_accepted": 0}, {"atoms": "Si2–O9", "group": "OH", "length_ang": 1.637, "bond_order": 0.77, "charge": -0.94, "hydrogen_bonds_accepted": 0}]}], "another_path": {"mechanism": "associative: the centre takes a new group, and the bond breaks afterwards", "points": ["the reactants' complex", {"point": "saddle 6", "what": "Between the two ends of its descents, Si2–O9 forms.", "unstable_mode_per_cm": "67i", "that_mode_mostly_changes": ["Si2–O9"], "free_energy_at_25_C_kJ_per_mol": {"ωB97M-V": -9.8, "PBE0-D3(BJ)": -7.8, "r²SCAN-D4": -12.5, "LC-ωPBE-D3(BJ)": -9.8, "CCSD(T)": -6.5, "ωB97M-V in C-PCM": -14.6}, "energy_without_thermal_terms_by_ωB97M-V_kJ_per_mol": -93.4, "centre": "Si2", "centre's_charge": 1.84, "centre's_neighbours": [{"atoms": "Si2–N5", "group": "NH(Si), which leaves", "length_ang": 1.682, "bond_order": 0.86, "charge": -1.19, "hydrogen_bonds_accepted": 0}, {"atoms": "Si2–N1", "group": "NH₃", "length_ang": 1.817, "bond_order": 0.59, "charge": -0.82, "hydrogen_bonds_accepted": 0, "angle_from_the_leaving_atom": 115}, {"atoms": "Si2–N3", "group": "NH₃", "length_ang": 1.84, "bond_order": 0.57, "charge": -0.79, "hydrogen_bonds_accepted": 0, "angle_from_the_leaving_atom": 106}, {"atoms": "Si2–O4", "group": "OH", "length_ang": 1.591, "bond_order": 0.89, "charge": -0.9, "hydrogen_bonds_accepted": 0, "angle_from_the_leaving_atom": 121}, {"atoms": "Si2–O9", "group": "OH₂", "length_ang": 2.632, "bond_order": 0.11, "charge": -0.77, "hydrogen_bonds_accepted": 0, "angle_from_the_leaving_atom": 84}]}, {"point": "intermediate 5", "what": "an adduct", "molecules": "Si₂H₁₃N₃O₂²⁺ + F⁻ + 3 H₂O", "free_energy_at_25_C_kJ_per_mol": {"ωB97M-V": -38.1, "PBE0-D3(BJ)": -36.6, "r²SCAN-D4": -40.1, "LC-ωPBE-D3(BJ)": -42.5, "CCSD(T)": -36.0, "ωB97M-V in C-PCM": -39.8}, "energy_without_thermal_terms_by_ωB97M-V_kJ_per_mol": -128.7, "centre": "Si2", "centre's_charge": 1.8, "centre's_neighbours": [{"atoms": "Si2–N5", "group": "NH(Si), which leaves", "length_ang": 1.708, "bond_order": 0.83, "charge": -1.17, "hydrogen_bonds_accepted": 0}, {"atoms": "Si2–N1", "group": "NH₃", "length_ang": 1.856, "bond_order": 0.55, "charge": -0.8, "hydrogen_bonds_accepted": 0, "angle_from_the_leaving_atom": 122}, {"atoms": "Si2–N3", "group": "NH₃", "length_ang": 1.926, "bond_order": 0.48, "charge": -0.77, "hydrogen_bonds_accepted": 0, "angle_from_the_leaving_atom": 91}, {"atoms": "Si2–O4", "group": "OH", "length_ang": 1.641, "bond_order": 0.78, "charge": -0.9, "hydrogen_bonds_accepted": 0, "angle_from_the_leaving_atom": 127}, {"atoms": "Si2–O9", "group": "OH₂", "length_ang": 1.87, "bond_order": 0.43, "charge": -0.71, "hydrogen_bonds_accepted": 0, "angle_from_the_leaving_atom": 89}]}, {"point": "saddle 7", "what": "Between the two ends of its descents, H25 moves from O11 to F7 and H26 moves from O9 to O11.", "unstable_mode_per_cm": "707i", "that_mode_mostly_changes": ["O11–H26", "O9–H26"], "free_energy_at_25_C_kJ_per_mol": {"ωB97M-V": -42.4, "PBE0-D3(BJ)": -44.1, "r²SCAN-D4": -50.4, "LC-ωPBE-D3(BJ)": -48.6, "CCSD(T)": -39.7, "ωB97M-V in C-PCM": -42.9}, "energy_without_thermal_terms_by_ωB97M-V_kJ_per_mol": -123.8, "note": "By ωB97M-V, with the thermal terms, it lies under a neighbouring minimum, and so is no barrier from that side.", "centre": "Si2", "centre's_charge": 1.79, "centre's_neighbours": [{"atoms": "Si2–N5", "group": "NH(Si), which leaves", "length_ang": 1.707, "bond_order": 0.82, "charge": -1.18, "hydrogen_bonds_accepted": 0}, {"atoms": "Si2–N1", "group": "NH₃", "length_ang": 1.874, "bond_order": 0.54, "charge": -0.79, "hydrogen_bonds_accepted": 0, "angle_from_the_leaving_atom": 116}, {"atoms": "Si2–N3", "group": "NH₃", "length_ang": 1.943, "bond_order": 0.47, "charge": -0.77, "hydrogen_bonds_accepted": 0, "angle_from_the_leaving_atom": 94}, {"atoms": "Si2–O4", "group": "OH", "length_ang": 1.658, "bond_order": 0.75, "charge": -0.9, "hydrogen_bonds_accepted": 0, "angle_from_the_leaving_atom": 125}, {"atoms": "Si2–O9", "group": "OH₂", "length_ang": 1.807, "bond_order": 0.5, "charge": -0.78, "hydrogen_bonds_accepted": 0, "angle_from_the_leaving_atom": 94}], "other_changing_bonds": [{"atoms": "F7–H25", "length_ang": 1.431, "bond_order": 0.2}, {"atoms": "O9–H26", "length_ang": 1.201, "bond_order": 0.43}, {"atoms": "O11–H25", "length_ang": 1.039, "bond_order": 0.63}, {"atoms": "O11–H26", "length_ang": 1.224, "bond_order": 0.41}]}, {"point": "intermediate 6", "what": "an adduct", "molecules": "Si₂H₁₂N₃O₂⁺ + HF + 3 H₂O", "free_energy_at_25_C_kJ_per_mol": {"ωB97M-V": -83.2, "PBE0-D3(BJ)": -81.8, "r²SCAN-D4": -85.4, "LC-ωPBE-D3(BJ)": -85.6, "CCSD(T)": -86.7, "ωB97M-V in C-PCM": -84.7}, "energy_without_thermal_terms_by_ωB97M-V_kJ_per_mol": -164.9, "centre": "Si2", "centre's_charge": 1.79, "centre's_neighbours": [{"atoms": "Si2–N5", "group": "NH(Si), which leaves", "length_ang": 1.726, "bond_order": 0.78, "charge": -1.19, "hydrogen_bonds_accepted": 0}, {"atoms": "Si2–N1", "group": "NH₃", "length_ang": 1.985, "bond_order": 0.44, "charge": -0.76, "hydrogen_bonds_accepted": 0, "angle_from_the_leaving_atom": 92}, {"atoms": "Si2–N3", "group": "NH₃", "length_ang": 1.954, "bond_order": 0.46, "charge": -0.77, "hydrogen_bonds_accepted": 0, "angle_from_the_leaving_atom": 92}, {"atoms": "Si2–O4", "group": "OH", "length_ang": 1.667, "bond_order": 0.72, "charge": -0.91, "hydrogen_bonds_accepted": 0, "angle_from_the_leaving_atom": 121}, {"atoms": "Si2–O9", "group": "OH", "length_ang": 1.664, "bond_order": 0.71, "charge": -0.9, "hydrogen_bonds_accepted": 1, "angle_from_the_leaving_atom": 121}]}, {"point": "saddle 8", "what": "Between the two ends of its descents, Si2–F7 forms, H22 moves from O11 to O10, H27 moves from O10 to O4 and H30 moves from F7 to O11.", "unstable_mode_per_cm": "180i", "that_mode_mostly_changes": ["Si2–F7", "F7–H30", "O11–H30"], "free_energy_at_25_C_kJ_per_mol": {"ωB97M-V": -45.5, "PBE0-D3(BJ)": -38.6, "r²SCAN-D4": -47.2, "LC-ωPBE-D3(BJ)": -45.5, "CCSD(T)": -41.3, "ωB97M-V in C-PCM": -48.9}, "energy_without_thermal_terms_by_ωB97M-V_kJ_per_mol": -124.0, "centre": "Si2", "centre's_charge": 1.79, "centre's_neighbours": [{"atoms": "Si2–N5", "group": "NH(Si), which leaves", "length_ang": 1.741, "bond_order": 0.71, "charge": -1.2, "hydrogen_bonds_accepted": 0}, {"atoms": "Si2–N1", "group": "NH₃", "length_ang": 1.95, "bond_order": 0.46, "charge": -0.76, "hydrogen_bonds_accepted": 0, "angle_from_the_leaving_atom": 99}, {"atoms": "Si2–N3", "group": "NH₃", "length_ang": 1.948, "bond_order": 0.46, "charge": -0.75, "hydrogen_bonds_accepted": 0, "angle_from_the_leaving_atom": 99}, {"atoms": "Si2–O4", "group": "OH", "length_ang": 1.71, "bond_order": 0.63, "charge": -0.88, "hydrogen_bonds_accepted": 1, "angle_from_the_leaving_atom": 99}, {"atoms": "Si2–F7", "group": "F", "length_ang": 2.267, "bond_order": 0.19, "charge": -0.6, "hydrogen_bonds_accepted": 1, "angle_from_the_leaving_atom": 177}, {"atoms": "Si2–O9", "group": "OH", "length_ang": 1.705, "bond_order": 0.66, "charge": -0.94, "hydrogen_bonds_accepted": 0, "angle_from_the_leaving_atom": 98}], "other_changing_bonds": [{"atoms": "F7–H30", "length_ang": 1.198, "bond_order": 0.35}, {"atoms": "O10–H22", "length_ang": 1.546, "bond_order": 0.18}, {"atoms": "O11–H22", "length_ang": 1.027, "bond_order": 0.65}, {"atoms": "O11–H30", "length_ang": 1.154, "bond_order": 0.47}]}, "intermediate 3", "saddle 4", "intermediate 4", "saddle 5", "the products' complex"]}, "a_third_path": {"mechanism": "associative: the centre takes a new group, and the bond breaks afterwards", "points": ["the reactants' complex", "saddle 6", "intermediate 5", "saddle 7", "intermediate 6", {"point": "saddle 9", "what": "Between the two ends of its descents, Si2–F7 forms and H30 moves from F7 to O11.", "unstable_mode_per_cm": "135i", "that_mode_mostly_changes": ["Si2–F7", "F7–H30", "O11–H30"], "free_energy_at_25_C_kJ_per_mol": {"ωB97M-V": -44.5, "PBE0-D3(BJ)": -38.4, "r²SCAN-D4": -46.6, "LC-ωPBE-D3(BJ)": -45.1, "CCSD(T)": -41.5, "ωB97M-V in C-PCM": -45.3}, "energy_without_thermal_terms_by_ωB97M-V_kJ_per_mol": -123.6, "centre": "Si2", "centre's_charge": 1.8, "centre's_neighbours": [{"atoms": "Si2–N5", "group": "NH(Si), which leaves", "length_ang": 1.73, "bond_order": 0.73, "charge": -1.2, "hydrogen_bonds_accepted": 0}, {"atoms": "Si2–N1", "group": "NH₃", "length_ang": 1.957, "bond_order": 0.45, "charge": -0.76, "hydrogen_bonds_accepted": 0, "angle_from_the_leaving_atom": 99}, {"atoms": "Si2–N3", "group": "NH₃", "length_ang": 1.947, "bond_order": 0.46, "charge": -0.75, "hydrogen_bonds_accepted": 0, "angle_from_the_leaving_atom": 99}, {"atoms": "Si2–O4", "group": "OH", "length_ang": 1.693, "bond_order": 0.68, "charge": -0.93, "hydrogen_bonds_accepted": 0, "angle_from_the_leaving_atom": 101}, {"atoms": "Si2–F7", "group": "F", "length_ang": 2.438, "bond_order": 0.14, "charge": -0.63, "hydrogen_bonds_accepted": 1, "angle_from_the_leaving_atom": 175}, {"atoms": "Si2–O9", "group": "OH", "length_ang": 1.708, "bond_order": 0.64, "charge": -0.87, "hydrogen_bonds_accepted": 1, "angle_from_the_leaving_atom": 102}], "other_changing_bonds": [{"atoms": "F7–H30", "length_ang": 1.196, "bond_order": 0.36}, {"atoms": "O11–H30", "length_ang": 1.157, "bond_order": 0.47}]}, {"point": "intermediate 7", "what": "an adduct", "molecules": "Si₂H₁₂N₃O₂F + H₃O⁺ + 2 H₂O", "free_energy_at_25_C_kJ_per_mol": {"ωB97M-V": -83.9, "PBE0-D3(BJ)": -79.4, "r²SCAN-D4": -87.7, "LC-ωPBE-D3(BJ)": -87.0, "CCSD(T)": -83.7, "ωB97M-V in C-PCM": -84.4}, "energy_without_thermal_terms_by_ωB97M-V_kJ_per_mol": -169.0, "centre": "Si2", "centre's_charge": 1.8, "centre's_neighbours": [{"atoms": "Si2–N5", "group": "NH(Si), which leaves", "length_ang": 1.811, "bond_order": 0.62, "charge": -1.17, "hydrogen_bonds_accepted": 1}, {"atoms": "Si2–N1", "group": "NH₃", "length_ang": 1.975, "bond_order": 0.43, "charge": -0.75, "hydrogen_bonds_accepted": 0, "angle_from_the_leaving_atom": 93}, {"atoms": "Si2–N3", "group": "NH₃", "length_ang": 1.97, "bond_order": 0.43, "charge": -0.75, "hydrogen_bonds_accepted": 0, "angle_from_the_leaving_atom": 93}, {"atoms": "Si2–O4", "group": "OH", "length_ang": 1.792, "bond_order": 0.52, "charge": -0.84, "hydrogen_bonds_accepted": 1, "angle_from_the_leaving_atom": 90}, {"atoms": "Si2–F7", "group": "F", "length_ang": 1.73, "bond_order": 0.49, "charge": -0.65, "hydrogen_bonds_accepted": 0, "angle_from_the_leaving_atom": 178}, {"atoms": "Si2–O9", "group": "OH", "length_ang": 1.729, "bond_order": 0.6, "charge": -0.94, "hydrogen_bonds_accepted": 0, "angle_from_the_leaving_atom": 91}], "imaginary_modes_counted_as_real_per_cm": ["45i"]}, {"point": "saddle 10", "what": "Between the two ends of its descents, H30 moves from O11 to O4.", "unstable_mode_per_cm": "382i", "that_mode_mostly_changes": ["O4–H30", "O11–H30"], "free_energy_at_25_C_kJ_per_mol": {"ωB97M-V": -88.7, "PBE0-D3(BJ)": -84.4, "r²SCAN-D4": -92.9, "LC-ωPBE-D3(BJ)": -92.6, "CCSD(T)": -88.2, "ωB97M-V in C-PCM": -91.3}, "energy_without_thermal_terms_by_ωB97M-V_kJ_per_mol": -169.2, "note": "By ωB97M-V, with the thermal terms, it lies under a neighbouring minimum, and so is no barrier from that side.", "centre": "Si2", "centre's_charge": 1.81, "centre's_neighbours": [{"atoms": "Si2–N5", "group": "NH(Si), which leaves", "length_ang": 1.807, "bond_order": 0.62, "charge": -1.17, "hydrogen_bonds_accepted": 1}, {"atoms": "Si2–N1", "group": "NH₃", "length_ang": 1.969, "bond_order": 0.44, "charge": -0.75, "hydrogen_bonds_accepted": 0, "angle_from_the_leaving_atom": 92}, {"atoms": "Si2–N3", "group": "NH₃", "length_ang": 1.965, "bond_order": 0.44, "charge": -0.75, "hydrogen_bonds_accepted": 0, "angle_from_the_leaving_atom": 93}, {"atoms": "Si2–O4", "group": "OH", "length_ang": 1.815, "bond_order": 0.49, "charge": -0.8, "hydrogen_bonds_accepted": 1, "angle_from_the_leaving_atom": 90}, {"atoms": "Si2–F7", "group": "F", "length_ang": 1.725, "bond_order": 0.49, "charge": -0.65, "hydrogen_bonds_accepted": 0, "angle_from_the_leaving_atom": 176}, {"atoms": "Si2–O9", "group": "OH", "length_ang": 1.723, "bond_order": 0.61, "charge": -0.93, "hydrogen_bonds_accepted": 0, "angle_from_the_leaving_atom": 92}], "other_changing_bonds": [{"atoms": "O4–H30", "length_ang": 1.254, "bond_order": 0.38}, {"atoms": "O11–H30", "length_ang": 1.164, "bond_order": 0.46}]}, "intermediate 3", "saddle 4", "intermediate 4", "saddle 5", "the products' complex"]}, "ways_into_side_wells": [{"from": "intermediate 1", "to": "an adduct", "point": "saddle 11", "what": "Between the two ends of its descents, H30 moves from O11 to N5.", "unstable_mode_per_cm": "696i", "that_mode_mostly_changes": ["N5–H30", "O11–H30"], "free_energy_at_25_C_kJ_per_mol": {"ωB97M-V": -48.3, "PBE0-D3(BJ)": -49.2, "r²SCAN-D4": -52.3, "LC-ωPBE-D3(BJ)": -50.9, "CCSD(T)": -50.3, "ωB97M-V in C-PCM": -40.9}, "energy_without_thermal_terms_by_ωB97M-V_kJ_per_mol": -124.4, "centre": "Si2", "centre's_charge": 1.81, "centre's_neighbours": [{"atoms": "Si2–N5", "group": "NH(Si), which leaves", "length_ang": 1.807, "bond_order": 0.61, "charge": -1.09, "hydrogen_bonds_accepted": 1}, {"atoms": "Si2–N1", "group": "NH₃", "length_ang": 1.981, "bond_order": 0.43, "charge": -0.76, "hydrogen_bonds_accepted": 0, "angle_from_the_leaving_atom": 90}, {"atoms": "Si2–N3", "group": "NH₂", "length_ang": 1.701, "bond_order": 0.85, "charge": -1.03, "hydrogen_bonds_accepted": 0, "angle_from_the_leaving_atom": 120}, {"atoms": "Si2–O4", "group": "OH", "length_ang": 1.682, "bond_order": 0.69, "charge": -0.87, "hydrogen_bonds_accepted": 1, "angle_from_the_leaving_atom": 114}, {"atoms": "Si2–F7", "group": "F", "length_ang": 1.719, "bond_order": 0.49, "charge": -0.62, "hydrogen_bonds_accepted": 1, "angle_from_the_leaving_atom": 91}], "other_changing_bonds": [{"atoms": "N5–H30", "length_ang": 1.377, "bond_order": 0.35}, {"atoms": "O11–H30", "length_ang": 1.157, "bond_order": 0.48}]}], "net_reaction": {"about": "That bond's reaction with the neutral reagent, between separate molecules in the continuum with no explicit water, each at 1 mol/L but for water, which is pure. Against eight measured equilibria, ωB97M-V's net reactions are 28 kJ/mol (109%) too favourable for the four in which HF replaces a borate's OH, and 6 (47%) off on average for the rest. Against the NBS tables (Wagman et al., J. Phys. Chem. Ref. Data 11, Suppl. 2, 1982), ωB97M-V in SMD hydrates a lone HF 14 kJ/mol (43%) too weakly, and a water 4 kJ/mol (16%) too strongly, which by itself makes the side with HF too high.", "smiles": "F + N[Si](N)(O)N[SiH3] >> N[SiH3] + N[Si](N)(O)F", "free_energy_at_25_C_kJ_per_mol": {"ωB97M-V": -82.7, "PBE0-D3(BJ)": -78.6, "r²SCAN-D4": -87.0, "LC-ωPBE-D3(BJ)": -78.6, "CCSD(T)": -80.7, "ωB97M-V in C-PCM": -83.0}, "energy_without_thermal_terms_by_ωB97M-V_kJ_per_mol": -74.8}, "other_saddles_or_held_points": {"about": "These are the structures' own B3LYP-D4 energies, with no thermal terms, above the reactants' complex. None is on the paths above.", "list": [{"between": ["intermediate 7", "intermediate 4"], "is_a_saddle": true, "energy_kJ_per_mol": -12.9, "changing_bonds_ang": ["N–H 1.54", "O–H 1.16", "O–H 1.08", "O–H 1.27"]}, {"between": ["the products' complex", "an adduct"], "is_a_saddle": true, "energy_kJ_per_mol": -2.5, "changing_bonds_ang": ["Si–N 3.40"]}, {"between": ["the reactants' complex", "intermediate 2"], "is_a_saddle": true, "energy_kJ_per_mol": 18.6, "changing_bonds_ang": ["Si–F 2.74"]}]}, "starts_in_the_search": 9156, "series": ["Si–NHSiH₃, with NH₂ or OH on the centre, in which what changes is the number of OH groups on the centre", "Si(NH₂)₂(OH)–NHSiH₃ with each etchant"], "structures_ang": {"the separate cluster": ["N -0.468 0.579 2.081", "Si -0.015 0.574 0.437", "N 1.290 1.677 0.331", "O -1.118 1.071 -0.710", "N 0.180 -1.072 -0.034", "Si -0.251 -1.839 -1.521", "H -0.494 1.441 2.620", "H -1.112 -0.114 2.453", "H 1.650 1.953 -0.581", "H 2.042 1.643 1.017", "H -1.260 2.024 -0.802", "H 0.674 -1.667 0.631", "H -1.722 -1.955 -1.709", "H 0.326 -3.207 -1.509", "H 0.279 -1.109 -2.703"], "the reactants' complex": ["N 0.276 1.123 0.694", "Si -0.510 -0.393 1.321", "N 0.087 -1.568 0.070", "O -2.091 -0.265 1.238", "N 0.080 -0.788 2.842", "Si 1.717 -1.071 3.392", "F -3.115 0.341 -0.881", "O 0.389 0.746 -2.976", "O -1.424 -1.263 -2.202", "O -1.319 2.156 -1.364", "O 2.194 0.038 -1.038", "H 1.186 0.929 0.214", "H 0.450 1.810 1.439", "H -0.505 -1.522 -0.820", "H 0.054 -2.541 0.402", "H -2.581 -0.006 0.343", "H -0.189 1.404 -2.520", "H 2.099 -0.087 4.432", "H 1.854 -2.439 3.944", "H 2.577 -0.911 2.196", "H -0.319 1.605 -0.033", "H 3.133 0.218 -1.195", "H 0.557 1.102 -3.862", "H -1.642 3.069 -1.380", "H -0.644 -0.869 3.562", "H -0.825 -0.632 -2.658", "H -2.142 -0.695 -1.827", "H -2.114 1.566 -1.242", "H 1.059 -1.372 -0.238", "H 1.710 0.315 -1.853"], "saddle 1": ["N -0.157 1.447 1.501", "Si -0.002 1.230 -0.191", "N 1.014 2.745 -0.590", "O 1.069 0.066 -0.556", "N -1.322 1.423 -1.243", "Si -2.928 0.750 -1.306", "F -1.512 -0.746 0.596", "O 0.474 -1.992 -2.234", "O 2.006 0.011 2.684", "O -0.362 -2.776 0.260", "O 1.690 -2.600 1.937", "H -0.885 0.892 1.949", "H -0.197 2.407 1.847", "H 1.903 2.756 -0.073", "H 1.264 2.794 -1.587", "H 0.851 -0.629 -1.223", "H -1.121 2.012 -2.055", "H -3.647 1.571 -2.315", "H -2.977 -0.658 -1.767", "H -3.636 0.876 -0.013", "H 0.534 3.628 -0.368", "H -0.249 -1.858 -2.867", "H 1.197 -2.390 -2.745", "H -0.015 -2.684 -0.660", "H 1.271 0.561 2.307", "H 1.939 0.123 3.644", "H 0.440 -2.740 0.864", "H -0.993 -1.695 0.450", "H 2.535 -2.871 1.547", "H 1.818 -1.654 2.207"], "intermediate 1": ["N 0.494 0.043 -1.854", "Si -0.433 0.846 -0.609", "N 0.744 2.421 -0.743", "O 0.134 0.721 0.976", "N -1.841 1.790 -0.926", "Si -3.479 1.237 -1.009", "F -1.416 -0.597 -0.402", "O 2.033 -1.916 -0.641", "O 2.462 -0.517 1.734", "O -0.065 -2.758 0.414", "O 0.720 -2.350 2.815", "H -0.029 -0.639 -2.404", "H 1.047 0.613 -2.494", "H 0.707 2.885 -1.656", "H 0.505 3.130 -0.042", "H -0.348 0.075 1.514", "H -1.724 2.785 -1.107", "H -3.973 0.675 0.275", "H -4.315 2.420 -1.344", "H -3.695 0.209 -2.059", "H 1.726 2.177 -0.578", "H 1.592 -1.156 -1.131", "H 2.442 -1.484 0.142", "H 0.854 -2.488 -0.068", "H 1.755 0.114 1.461", "H 3.160 0.012 2.150", "H 0.139 -2.622 1.415", "H -0.699 -2.043 0.149", "H 0.094 -1.914 3.415", "H 1.408 -1.671 2.608"], "saddle 2": ["N 0.488 0.162 -1.827", "Si -0.471 0.899 -0.558", "N 0.709 2.481 -0.588", "O 0.074 0.695 1.026", "N -1.869 1.862 -0.860", "Si -3.503 1.314 -1.015", "F -1.451 -0.546 -0.448", "O 1.960 -1.826 -0.674", "O 2.426 -0.547 1.698", "O -0.061 -2.780 0.285", "O 0.615 -2.355 2.765", "H -0.034 -0.471 -2.435", "H 1.057 0.769 -2.417", "H 0.685 2.995 -1.476", "H 0.461 3.151 0.147", "H -0.408 0.014 1.520", "H -1.748 2.866 -0.986", "H -4.332 2.513 -1.310", "H -3.687 0.342 -2.124", "H -4.031 0.685 0.223", "H 1.689 2.228 -0.423", "H 1.525 -1.043 -1.154", "H 2.373 -1.415 0.125", "H 0.918 -2.401 -0.191", "H 1.706 0.092 1.482", "H 3.151 -0.031 2.082", "H 0.112 -2.686 1.282", "H -0.723 -2.085 0.056", "H 0.990 -3.122 3.226", "H 1.377 -1.761 2.569"], "intermediate 2": ["N -0.159 0.964 1.805", "Si 0.738 1.384 0.145", "N 1.809 1.933 -1.396", "O 1.709 0.050 0.236", "N -0.713 1.456 -0.772", "Si -2.423 1.302 -0.498", "F 1.292 2.744 0.883", "O 1.442 -1.854 2.111", "O -1.194 -2.510 -1.073", "O -1.220 -1.734 1.525", "O 1.346 -1.791 -1.821", "H -0.663 0.057 1.784", "H 0.526 0.890 2.565", "H 2.799 1.999 -1.138", "H 1.543 2.852 -1.766", "H -0.826 1.682 2.105", "H -1.825 -1.976 -1.579", "H -2.732 1.536 0.931", "H -3.122 2.314 -1.328", "H -2.944 -0.037 -0.878", "H -0.301 -2.239 -1.407", "H 1.763 1.273 -2.180", "H 1.866 -2.673 1.812", "H -1.277 -2.032 0.578", "H -0.549 1.641 -1.764", "H 1.416 -1.343 -2.678", "H 0.472 -2.000 1.992", "H 1.625 -0.625 0.965", "H 1.556 -1.100 -1.153", "H -1.951 -2.166 1.990"], "saddle 3": ["N -1.180 0.578 1.195", "Si 0.252 -0.268 0.235", "N 1.488 -0.493 -1.219", "O -0.919 -1.179 -0.534", "N 0.920 -1.307 1.433", "Si 0.423 -2.916 1.812", "F 1.096 1.159 0.524", "O -1.785 3.281 -0.113", "O -0.562 1.481 -1.789", "O 0.547 3.820 1.219", "O 0.272 -3.001 -2.249", "H -0.856 0.938 2.099", "H -1.936 -0.085 1.388", "H 1.407 -1.415 -1.671", "H 1.310 0.213 -1.941", "H -0.618 -1.827 -1.207", "H -1.001 3.653 0.358", "H 0.557 -3.841 0.655", "H -0.995 -2.985 2.255", "H 1.288 -3.409 2.914", "H -1.600 1.379 0.703", "H -0.037 -3.192 -3.149", "H -2.320 4.038 -0.393", "H 0.887 2.931 1.000", "H 1.684 -0.934 1.995", "H -1.248 0.982 -2.257", "H -1.048 2.205 -1.330", "H 1.166 4.436 0.799", "H 2.459 -0.377 -0.915", "H 0.349 -3.865 -1.815"], "intermediate 3": ["N 0.592 1.161 -2.113", "Si 0.861 0.308 -0.369", "N 1.160 -0.769 1.237", "O -0.399 -0.960 -0.943", "N -0.480 1.241 0.383", "Si -0.313 2.859 0.983", "F 2.011 -0.692 -1.142", "O 0.361 -2.948 -2.502", "O 2.035 1.454 0.119", "O -1.795 -0.037 2.567", "O -2.164 -1.955 0.685", "H 0.745 2.172 -2.053", "H -0.353 1.024 -2.482", "H 1.179 -0.178 2.073", "H 2.062 -1.252 1.196", "H -0.072 -1.720 -1.512", "H -3.076 -1.919 0.359", "H 0.245 3.840 0.011", "H -1.678 3.333 1.341", "H 0.521 2.899 2.208", "H 1.240 0.807 -2.824", "H -2.132 -1.334 1.459", "H -0.252 -3.699 -2.461", "H -1.249 0.440 1.887", "H -1.377 1.105 -0.086", "H 2.946 1.230 -0.112", "H 1.224 -3.319 -2.258", "H -1.173 -0.282 3.269", "H 0.450 -1.489 1.404", "H -1.119 -1.320 -0.324"], "saddle 4": ["N 0.571 0.789 -2.888", "Si 0.858 -0.004 -1.101", "N 1.263 -0.928 0.591", "O -0.377 -1.229 -1.494", "N -0.423 1.043 -0.348", "Si -0.156 2.673 0.180", "F 2.033 -1.040 -1.842", "O -0.092 -0.925 3.699", "O 2.076 1.172 -0.738", "O -1.764 -0.242 1.691", "O -2.044 -2.099 0.166", "H 0.830 1.779 -2.906", "H -0.404 0.726 -3.193", "H 1.245 -0.286 1.388", "H 2.199 -1.341 0.565", "H -0.013 -1.960 -2.013", "H -2.936 -2.107 -0.220", "H 0.399 3.600 -0.845", "H -1.481 3.226 0.580", "H 0.726 2.713 1.371", "H 1.135 0.325 -3.606", "H -1.980 -1.262 0.952", "H 0.343 -1.776 3.530", "H -1.204 0.304 1.052", "H -1.317 0.950 -0.836", "H 2.971 0.895 -0.971", "H -0.525 -1.036 4.561", "H -1.167 -0.499 2.444", "H 0.611 -1.687 0.808", "H -1.374 -1.770 -0.576"], "intermediate 4": ["N 2.199 1.663 0.265", "Si 0.429 0.933 -0.161", "N -0.066 1.355 1.682", "O 0.891 0.565 -1.785", "N -1.421 0.393 -0.494", "Si -1.690 -0.753 -1.863", "F -0.029 2.522 -0.570", "O -0.566 -2.471 1.769", "O 0.864 -0.629 0.407", "O 2.351 -1.697 -1.858", "O -2.373 -0.487 2.148", "H 2.175 2.621 0.631", "H 2.780 1.691 -0.578", "H -0.227 2.357 1.818", "H 0.663 1.076 2.347", "H 0.839 1.299 -2.412", "H -1.859 -1.332 2.092", "H -3.074 -1.258 -1.700", "H -0.738 -1.871 -1.761", "H -1.581 -0.008 -3.130", "H 2.710 1.092 0.947", "H -3.308 -0.737 2.187", "H -0.827 -3.156 1.135", "H 3.295 -1.493 -1.785", "H -1.962 1.249 -0.673", "H -0.029 -1.821 1.243", "H 1.408 -1.147 -0.216", "H 1.916 -0.830 -2.049", "H -0.921 0.874 1.996", "H -1.850 -0.001 0.366"], "saddle 5": ["N -1.463 -0.787 1.633", "Si -0.276 -1.546 0.343", "N 1.254 -1.996 -0.745", "O -1.121 -2.947 0.058", "N 1.562 0.693 1.028", "Si 2.063 1.732 -0.265", "F 0.665 -1.996 1.623", "O -2.005 2.058 -0.255", "O -0.763 -0.353 -0.711", "O -0.909 2.054 2.267", "O 0.424 -0.430 -3.160", "H -1.178 0.150 1.976", "H -1.557 -1.390 2.456", "H 1.508 -2.981 -0.618", "H 1.104 -1.842 -1.751", "H -1.838 -2.900 -0.590", "H -0.186 -0.498 -3.911", "H 0.865 2.408 -0.809", "H 2.691 0.893 -1.319", "H 3.053 2.780 0.114", "H -2.404 -0.666 1.244", "H -1.501 2.416 2.943", "H -2.962 1.907 -0.256", "H 0.920 1.116 1.703", "H 2.294 0.197 1.538", "H -0.360 -0.313 -1.611", "H -1.606 1.179 -0.462", "H -1.369 2.203 1.405", "H 2.081 -1.449 -0.488", "H 1.015 0.309 -3.377"], "the products' complex": ["N 0.359 -1.244 -0.480", "Si 1.176 -1.461 1.266", "N 2.017 -1.884 2.954", "O 2.517 -0.606 0.849", "N -0.856 2.357 -0.882", "Si -1.565 2.208 -2.469", "F 1.158 -3.076 0.969", "O 2.122 1.249 -1.127", "O -0.083 -0.807 2.082", "O -2.533 -1.855 -0.410", "O -2.056 0.547 0.840", "H -0.606 -1.617 -0.526", "H 0.304 -0.265 -0.776", "H 2.917 -2.361 2.832", "H 1.436 -2.495 3.538", "H 2.461 0.016 0.085", "H -0.973 3.268 -0.431", "H -0.977 3.112 -3.495", "H -1.367 0.806 -2.910", "H -3.012 2.508 -2.353", "H 0.900 -1.729 -1.203", "H -2.665 1.025 1.422", "H 2.297 0.993 -2.047", "H 2.673 2.034 -0.982", "H 0.140 2.109 -0.839", "H -0.813 -0.321 1.617", "H -2.546 -0.961 0.004", "H -2.979 -1.745 -1.263", "H 2.204 -1.041 3.506", "H -1.648 1.235 0.231"], "saddle 6": ["N -1.224 0.565 -0.962", "Si 0.341 -0.354 -0.885", "N 1.162 0.568 -2.248", "O 1.312 0.068 0.304", "N 0.245 -1.948 -1.414", "Si 0.310 -3.460 -0.541", "F -0.942 2.697 0.450", "O 1.209 0.154 2.897", "O -1.046 -1.251 1.165", "O 0.945 3.215 -1.313", "O -1.274 1.162 2.515", "H -1.493 0.836 -1.917", "H -2.006 0.021 -0.581", "H 1.168 1.597 -2.012", "H 0.720 0.464 -3.172", "H 1.222 0.004 1.305", "H -1.164 1.482 -0.381", "H 1.190 -3.309 0.638", "H -1.028 -3.922 -0.098", "H 0.870 -4.469 -1.471", "H 1.759 3.509 -0.878", "H 0.309 0.556 2.974", "H 2.143 0.282 -2.361", "H 1.145 -0.704 3.345", "H -1.951 1.495 3.122", "H -1.255 -0.471 1.731", "H 0.274 3.126 -0.584", "H 0.137 -2.059 -2.426", "H -1.896 -1.690 1.013", "H -1.180 1.836 1.784"], "intermediate 5": ["N -1.094 0.570 -1.253", "Si 0.276 -0.530 -0.654", "N 1.309 0.017 -2.184", "O 0.137 -2.054 -1.245", "N 1.477 0.042 0.418", "Si 1.746 -0.327 2.099", "F -0.873 2.755 0.159", "O -1.887 -3.236 0.332", "O -0.801 -0.901 0.829", "O 1.230 2.903 -1.466", "O -1.798 1.157 1.965", "H -1.066 0.800 -2.252", "H -2.016 0.156 -1.078", "H 1.457 1.044 -2.156", "H 0.868 -0.210 -3.082", "H -0.476 -2.675 -0.801", "H -1.074 1.501 -0.722", "H 1.654 -1.782 2.370", "H 3.124 0.134 2.402", "H 0.807 0.373 3.008", "H 2.028 3.152 -0.976", "H -1.783 -3.954 0.977", "H 2.235 -0.425 -2.200", "H -2.784 -3.330 -0.026", "H -1.445 1.882 1.367", "H -1.253 -0.124 1.343", "H 0.498 2.942 -0.799", "H 2.259 0.544 0.000", "H -1.376 -1.718 0.800", "H -1.378 1.298 2.828"], "saddle 7": ["N -0.894 0.809 -0.767", "Si 0.583 -0.258 -0.330", "N 1.487 0.546 -1.850", "O 1.800 0.411 0.576", "N 0.594 -1.830 -0.996", "Si 0.340 -3.367 -0.220", "F -0.526 2.860 0.955", "O -2.841 -1.181 0.400", "O -0.308 -0.746 1.164", "O 1.258 3.369 -0.959", "O -0.574 1.115 2.690", "H -0.952 1.129 -1.739", "H -1.775 0.313 -0.563", "H 1.539 1.573 -1.705", "H 1.044 0.383 -2.761", "H 1.789 0.257 1.531", "H -0.884 1.670 -0.157", "H -1.071 -3.562 0.196", "H 0.694 -4.407 -1.215", "H 1.194 -3.534 0.982", "H 2.082 3.721 -0.593", "H -3.071 -2.059 0.057", "H 2.452 0.210 -1.928", "H -3.540 -0.962 1.036", "H -0.533 1.923 2.037", "H -0.423 0.131 1.977", "H 0.654 3.264 -0.181", "H 0.950 -1.917 -1.948", "H -1.239 -1.059 1.008", "H 0.174 1.197 3.303"], "intermediate 6": ["N -0.149 2.144 0.763", "Si 0.669 0.360 0.468", "N 1.340 -1.455 0.199", "O -0.080 -0.241 1.830", "N 2.269 1.001 0.532", "Si 2.948 2.595 0.624", "F -0.984 -3.236 -0.425", "O -0.140 -1.791 -2.631", "O -0.181 0.341 -0.962", "O -2.918 0.263 -0.736", "O -2.912 -2.119 0.431", "H -1.172 2.057 0.771", "H 0.051 2.813 0.012", "H 0.570 -2.132 0.099", "H 1.927 -1.558 -0.636", "H -0.584 0.350 2.405", "H -0.794 -1.680 -3.338", "H 2.455 3.465 -0.476", "H 2.596 3.279 1.898", "H 4.420 2.460 0.530", "H 0.098 2.600 1.649", "H -2.978 -1.209 0.008", "H -3.726 -2.590 0.192", "H -0.535 -2.442 -2.016", "H 3.007 0.299 0.464", "H -0.104 -0.421 -1.592", "H -1.945 0.393 -0.846", "H -3.207 0.984 -0.154", "H 1.902 -1.773 0.995", "H -1.842 -2.756 -0.056"], "saddle 8": ["N -1.039 1.917 0.444", "Si -0.794 0.316 -0.644", "N -0.023 -0.977 -1.880", "O 0.324 -0.300 0.494", "N -2.209 -0.574 -0.157", "Si -2.312 -1.790 1.052", "F 0.967 1.563 -1.341", "O 0.088 0.848 3.007", "O -1.490 1.138 -1.966", "O 2.725 -1.362 0.078", "O 3.175 0.758 -1.283", "H -0.895 1.767 1.451", "H -1.984 2.289 0.318", "H -0.700 -1.215 -2.609", "H 0.811 -0.621 -2.357", "H 0.323 0.094 1.392", "H -0.344 0.231 3.618", "H -1.425 -2.957 0.789", "H -1.967 -1.299 2.414", "H -3.715 -2.283 1.088", "H -0.387 2.653 0.158", "H 3.119 -0.122 -0.758", "H 3.470 0.542 -2.184", "H 0.863 1.181 3.485", "H -3.068 -0.381 -0.669", "H -0.879 1.729 -2.426", "H 1.808 -1.043 0.313", "H 3.211 -1.416 0.915", "H 0.250 -1.849 -1.418", "H 2.096 1.164 -1.325"], "saddle 9": ["N -1.583 1.769 1.399", "Si -1.115 0.351 0.134", "N -0.129 -0.702 -1.174", "O -1.683 1.329 -1.124", "N -2.478 -0.691 0.364", "Si -2.602 -2.022 1.449", "F 0.680 1.966 -0.196", "O 2.612 0.174 -3.059", "O -0.006 -0.282 1.269", "O 2.568 -1.084 0.908", "O 2.825 1.073 -0.565", "H -1.706 1.458 2.368", "H -2.464 2.210 1.118", "H -0.753 -0.956 -1.945", "H 0.661 -0.203 -1.595", "H -1.047 2.007 -1.397", "H 2.851 -0.765 -3.135", "H -1.611 -3.097 1.167", "H -2.406 -1.625 2.869", "H -3.964 -2.600 1.310", "H -0.869 2.505 1.403", "H 2.854 0.245 0.010", "H 2.825 0.747 -1.511", "H 3.164 0.623 -3.720", "H -3.292 -0.512 -0.221", "H -0.004 0.088 2.162", "H 1.622 -0.873 1.113", "H 3.025 -1.091 1.763", "H 0.244 -1.574 -0.786", "H 1.780 1.532 -0.378"], "intermediate 7": ["N 1.047 0.821 -2.344", "Si 1.311 -0.038 -0.586", "N 1.664 -1.050 1.068", "O -0.013 -1.172 -1.001", "N 0.113 1.056 0.220", "Si 0.465 2.666 0.748", "F 2.399 -1.126 -1.377", "O -1.226 -0.136 2.379", "O 2.606 1.041 -0.202", "O -4.149 -1.407 -0.419", "O -1.772 -1.900 0.568", "H 1.392 1.784 -2.345", "H 0.062 0.853 -2.620", "H 1.791 -0.422 1.866", "H 2.522 -1.602 0.988", "H 0.292 -1.928 -1.523", "H -2.681 -1.703 0.174", "H 1.373 2.667 1.921", "H 1.046 3.568 -0.285", "H -0.823 3.281 1.174", "H 1.547 0.329 -3.091", "H -1.639 -1.286 1.369", "H -0.645 0.337 1.716", "H -4.192 -0.555 -0.884", "H -0.813 0.993 -0.209", "H 3.476 0.727 -0.480", "H -0.632 -0.439 3.082", "H -4.422 -2.064 -1.080", "H 0.915 -1.702 1.318", "H -1.014 -1.594 -0.142"], "saddle 10": ["N 0.962 0.752 -2.340", "Si 1.316 -0.044 -0.574", "N 1.733 -1.012 1.085", "O 0.010 -1.250 -0.937", "N 0.096 1.014 0.236", "Si 0.407 2.635 0.760", "F 2.399 -1.124 -1.371", "O -1.191 -0.184 2.449", "O 2.582 1.081 -0.255", "O -4.103 -1.177 -0.527", "O -1.784 -1.904 0.547", "H 1.243 1.736 -2.367", "H -0.029 0.715 -2.594", "H 1.864 -0.364 1.866", "H 2.601 -1.548 0.997", "H 0.329 -2.029 -1.415", "H -2.658 -1.631 0.139", "H 1.341 2.661 1.912", "H 0.936 3.557 -0.283", "H -0.892 3.205 1.215", "H 1.477 0.278 -3.088", "H -1.650 -1.337 1.366", "H -0.629 0.285 1.772", "H -4.016 -0.390 -1.090", "H -0.837 0.922 -0.172", "H 3.458 0.786 -0.534", "H -0.572 -0.507 3.122", "H -4.474 -1.858 -1.112", "H 1.005 -1.674 1.368", "H -0.925 -1.591 -0.175"], "saddle 11": ["N 1.001 1.022 1.870", "Si 0.832 -0.765 1.031", "N 2.285 -1.240 1.777", "O -0.698 -0.781 1.730", "N 0.872 0.010 -0.601", "Si 2.367 0.722 -1.243", "F 0.589 -2.317 0.333", "O -2.396 1.340 1.315", "O -2.450 -0.133 -2.535", "O -1.577 -2.692 -1.506", "O -1.113 1.539 -0.960", "H 0.874 0.947 2.885", "H 0.286 1.681 1.545", "H 2.652 -2.182 1.678", "H -1.859 0.569 1.617", "H -1.199 -1.596 1.578", "H 0.572 -0.703 -1.278", "H 2.866 1.712 -0.265", "H 3.390 -0.323 -1.475", "H 2.032 1.388 -2.522", "H 1.906 1.482 1.729", "H -1.635 1.572 -0.094", "H -2.251 2.034 1.977", "H -1.668 0.994 -1.592", "H -3.417 -0.085 -2.463", "H -2.264 -0.044 -3.484", "H -0.836 -2.568 -0.886", "H -1.812 -1.795 -1.815", "H 2.833 -0.671 2.415", "H -0.181 0.882 -0.761"]}, "run_times": ["search by a learned potential (OrbMol-v2) plus a model of solvation (30 atoms): 1,089 s on 32 vCPUs (AMD EPYC).", "convergence of saddles, with the descents to their ends, by B3LYP-D4 in C-PCM water, in PySCF, 14 runs (30 atoms): 290 to 1,448 s each on 8 vCPUs (AMD EPYC).", "relaxation of the lowest candidates by B3LYP-D4 in C-PCM water, in PySCF, 9 runs (30 atoms): 283 to 790 s each on 8 vCPUs (AMD EPYC, Intel Xeon).", "vibrations by B3LYP-D4 in C-PCM water, in PySCF, 20 runs (30 atoms): 499 to 847 s each on 32 vCPUs (AMD EPYC, Intel Xeon).", "def2-TZVPD single points in PySCF, in four functionals in SMD water, and in ωB97M-V also in C-PCM and a vacuum, 27 runs (2 to 30 atoms): 11 to 1,426 s each on 4 vCPUs (AMD EPYC, Intel Xeon).", "search by a learned potential (OrbMol-v2) plus a model of solvation, 3 runs (15 atoms): 139 to 392 s each on 16 vCPUs (AMD EPYC, Intel Xeon).", "relaxation of the lowest candidates by B3LYP-D4 in C-PCM water, in PySCF, 9 runs (2 to 15 atoms): 12 to 186 s each on 4 vCPUs (AMD EPYC, Intel Xeon).", "vibrations by B3LYP-D4 in C-PCM water, in PySCF (15 atoms): 123 s on 16 vCPUs (AMD EPYC).", "vibrations by B3LYP-D4 in C-PCM water, in PySCF, 4 runs (2 to 15 atoms): 7 to 311 s each on 4 vCPUs (AMD EPYC).", "search by a learned potential (OrbMol-v2) plus a model of solvation, 3 runs (2 to 10 atoms): 11 to 41 s each on 4 vCPUs (AMD EPYC)."]}